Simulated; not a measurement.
{"formula": "Y4RuCd", "space_group": "F-43m", "property": "Bader charges", "method": {"name": "r²SCAN, with Bader's analysis of the density", "program": "our DFT code", "known_error": "In our tests on over 100 crystals, our DFT code's and VASP's mean charges of an element differed by 0.01 e in the median, and by about 0.3 e at most, in perchlorates, where our DFT code's match a calculation with all the electrons."}, "notes": ["Sites are numbered by element in the order of the structure's list, and are given only where an element's atoms differ by 0.05 e or more.", "A Bader charge is not an oxidation state: in a salt it's usually smaller, and in an alloy it also counts how the atoms share the space.", "Our own script averages the atoms' charges, and gives any maximum of the density on a bond between two like atoms of a non-metal or metalloid to those atoms.", "Electrons between the atoms, as in an electride, count as an atom's unless the density has a maximum there."], "values": {"mean_charges_e": {"Y": 1.1, "Ru": -2.83, "Cd": -1.5}, "charges_of_unlike_sites_e": {"Y1": 1.33, "Y2": 0.84, "Y3": 1.21}, "mean_basin_volumes_Å3": {"Y": 21.5, "Ru": 36.3, "Cd": 34.8}, "electrons_outside_the_atoms_per_formula_unit": 0.08}, "structure": {"cell": {"a": 13.62}, "sites": [["Y", "16e", 0.0966, 0.0966, 0.0966], ["Y", "24f", 0.3109, 0, 0], ["Y", "24g", 0.5602, 0.25, 0.25], ["Ru", "16e", 0.8891, 0.8891, 0.8891], ["Cd", "16e", 0.3293, 0.3293, 0.3293]], "relaxed_in": "r²SCAN", "starting_structure": "a calculated one from the Materials Project"}, "ground_state": {"method": "r²SCAN", "program": "our DFT code", "energy_above_hull_meV_per_atom": 1, "magnetic_order": "none"}, "notes_on_the_results": {"notes": ["The density has maxima away from the nuclei, whose 0.08 electrons per formula unit belong to no atom."]}, "run_times": {"this_property": ["Our DFT code, r²SCAN single point with Bader charges (24 atoms, 5×5×5 k-mesh): 60 s on 4 vCPUs (AMD EPYC)."]}}